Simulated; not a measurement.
{"formula": "Fe2NbV3(PO4)6", "space_group": "P1", "property": "electric field gradients and quadrupole couplings", "method": {"name": "r²SCAN+U (U = 2.5 eV on Fe and 1 eV on V)", "program": "dft", "known_error": "In our tests on 74 crystals, none a known magnet or with a U, 83 quadrupole couplings lay typically 10% from the measured ones, but small ones can be far off, and in four salts with nearly degenerate d orbitals Fe's Mössbauer splittings were mostly 1.6 to 3 times too large."}, "notes": ["The gradients are for atoms at rest. Vzz is the tensor's principal value of largest size. A coupling is the size of eQVzz/h, for the isotope's tabulated quadrupole moment Q (Stone, IAEA, INDC(NDS)-0833, 2021). A site's number counts its element's sites in the structure's order.", "The gradients are those of the magnetic state, whose order, uneven filling of the orbitals or slight distortion can give a site a gradient or an asymmetry that the structure's symmetry forbids. Where it makes a site's atoms differ, the largest is given. An NQR line leaves out the hyperfine field of that order, which would split it.", "The remaining notes are on the crystal's structure and ground state.", "In our tests on oxides, the gap in r²SCAN with a U missed measured ones by 0.5 eV on average, and was about as often too wide as too narrow.", "r²SCAN+U can choose the wrong magnetic order, or give one to a crystal that really has none.", "With a U, an order of the d orbitals can distort a crystal far more than it really does."], "caution": "Some of these results are doubtful; see the notes after them.", "values": {"sites": {"Fe1": {"Vzz_1e21_V_per_m2": 18.3, "asymmetry": 0.22}, "Fe2": {"Vzz_1e21_V_per_m2": 20.1, "asymmetry": 0.21}, "Nb": {"Vzz_1e21_V_per_m2": 3.05, "asymmetry": 0.55, "Vzz_axis": "towards a neighbouring O", "isotope": "93Nb", "quadrupole_coupling_size_MHz": 23.6, "highest_NQR_line_MHz": 3.83}, "V1": {"Vzz_1e21_V_per_m2": 6.72, "asymmetry": 0.86, "isotope": "51V", "quadrupole_coupling_size_MHz": 8.45, "highest_NQR_line_MHz": 1.67}, "V2": {"Vzz_1e21_V_per_m2": 6.84, "asymmetry": 0.83, "isotope": "51V", "quadrupole_coupling_size_MHz": 8.6, "highest_NQR_line_MHz": 1.71}, "V3": {"Vzz_1e21_V_per_m2": 6.44, "asymmetry": 0.95, "isotope": "51V", "quadrupole_coupling_size_MHz": 8.1, "highest_NQR_line_MHz": 1.57}, "P1": {"Vzz_1e21_V_per_m2": 3.26, "asymmetry": 0.5}, "P2": {"Vzz_1e21_V_per_m2": 3.8, "asymmetry": 0.51}, "P3": {"Vzz_1e21_V_per_m2": 2.97, "asymmetry": 0.23}, "P4": {"Vzz_1e21_V_per_m2": 3.53, "asymmetry": 0.44}, "P5": {"Vzz_1e21_V_per_m2": 3.13, "asymmetry": 0.3}, "P6": {"Vzz_1e21_V_per_m2": 3.68, "asymmetry": 0.66}, "O1": {"Vzz_1e21_V_per_m2": 10.0, "asymmetry": 0.18, "isotope": "17O", "quadrupole_coupling_size_MHz": 6.21, "highest_NQR_line_MHz": 1.85}, "O2": {"Vzz_1e21_V_per_m2": 9.53, "asymmetry": 0.46, "isotope": "17O", "quadrupole_coupling_size_MHz": 5.9, "highest_NQR_line_MHz": 1.7}, "O3": {"Vzz_1e21_V_per_m2": 9.45, "asymmetry": 0.6, "isotope": "17O", "quadrupole_coupling_size_MHz": 5.85, "highest_NQR_line_MHz": 1.65}, "O4": {"Vzz_1e21_V_per_m2": 9.1, "asymmetry": 0.04, "isotope": "17O", "quadrupole_coupling_size_MHz": 5.63, "highest_NQR_line_MHz": 1.69}, "O5": {"Vzz_1e21_V_per_m2": 9.94, "asymmetry": 0.1, "isotope": "17O", "quadrupole_coupling_size_MHz": 6.15, "highest_NQR_line_MHz": 1.84}, "O6": {"Vzz_1e21_V_per_m2": 9.36, "asymmetry": 0.61, "isotope": "17O", "quadrupole_coupling_size_MHz": 5.8, "highest_NQR_line_MHz": 1.64}, "O7": {"Vzz_1e21_V_per_m2": 9.79, "asymmetry": 0.6, "isotope": "17O", "quadrupole_coupling_size_MHz": 6.06, "highest_NQR_line_MHz": 1.71}, "O8": {"Vzz_1e21_V_per_m2": 9.11, "asymmetry": 0.12, "isotope": "17O", "quadrupole_coupling_size_MHz": 5.64, "highest_NQR_line_MHz": 1.69}, "O9": {"Vzz_1e21_V_per_m2": 9.75, "asymmetry": 0.06, "isotope": "17O", "quadrupole_coupling_size_MHz": 6.03, "highest_NQR_line_MHz": 1.81}, "O10": {"Vzz_1e21_V_per_m2": 9.49, "asymmetry": 0.61, "isotope": "17O", "quadrupole_coupling_size_MHz": 5.88, "highest_NQR_line_MHz": 1.66}, "O11": {"Vzz_1e21_V_per_m2": 9.28, "asymmetry": 0.49, "isotope": "17O", "quadrupole_coupling_size_MHz": 5.75, "highest_NQR_line_MHz": 1.65}, "O12": {"Vzz_1e21_V_per_m2": 9.39, "asymmetry": 0.08, "isotope": "17O", "quadrupole_coupling_size_MHz": 5.81, "highest_NQR_line_MHz": 1.74}, "O13": {"Vzz_1e21_V_per_m2": 9.81, "asymmetry": 0.15, "isotope": "17O", "quadrupole_coupling_size_MHz": 6.07, "highest_NQR_line_MHz": 1.81}, "O14": {"Vzz_1e21_V_per_m2": 9.5, "asymmetry": 0.56, "isotope": "17O", "quadrupole_coupling_size_MHz": 5.88, "highest_NQR_line_MHz": 1.67}, "O15": {"Vzz_1e21_V_per_m2": 9.24, "asymmetry": 0.44, "isotope": "17O", "quadrupole_coupling_size_MHz": 5.72, "highest_NQR_line_MHz": 1.66}, "O16": {"Vzz_1e21_V_per_m2": 9.77, "asymmetry": 0.16, "isotope": "17O", "quadrupole_coupling_size_MHz": 6.05, "highest_NQR_line_MHz": 1.81}, "O17": {"Vzz_1e21_V_per_m2": 9.79, "asymmetry": 0.16, "isotope": "17O", "quadrupole_coupling_size_MHz": 6.06, "highest_NQR_line_MHz": 1.81}, "O18": {"Vzz_1e21_V_per_m2": 9.72, "asymmetry": 0.66, "isotope": "17O", "quadrupole_coupling_size_MHz": 6.02, "highest_NQR_line_MHz": 1.68}, "O19": {"Vzz_1e21_V_per_m2": 9.72, "asymmetry": 0.71, "isotope": "17O", "quadrupole_coupling_size_MHz": 6.02, "highest_NQR_line_MHz": 1.67}, "O20": {"Vzz_1e21_V_per_m2": 9.94, "asymmetry": 0.05, "isotope": "17O", "quadrupole_coupling_size_MHz": 6.15, "highest_NQR_line_MHz": 1.84}, "O21": {"Vzz_1e21_V_per_m2": 9.49, "asymmetry": 0.12, "isotope": "17O", "quadrupole_coupling_size_MHz": 5.87, "highest_NQR_line_MHz": 1.76}, "O22": {"Vzz_1e21_V_per_m2": 9.57, "asymmetry": 0.49, "isotope": "17O", "quadrupole_coupling_size_MHz": 5.93, "highest_NQR_line_MHz": 1.7}, "O23": {"Vzz_1e21_V_per_m2": 9.43, "asymmetry": 0.58, "isotope": "17O", "quadrupole_coupling_size_MHz": 5.84, "highest_NQR_line_MHz": 1.65}, "O24": {"Vzz_1e21_V_per_m2": 9.96, "asymmetry": 0.24, "isotope": "17O", "quadrupole_coupling_size_MHz": 6.16, "highest_NQR_line_MHz": 1.83}}}, "structure": {"cell": {"a": 8.447, "b": 8.586, "c": 8.601, "alpha": 60.08, "beta": 60.72, "gamma": 60.69}, "sites": [["Fe", "1a", 0, 0, 0], ["Fe", "1a", 0.4983, 0.5027, 0.5057], ["Nb", "1a", 0.3556, 0.3556, 0.3559], ["V", "1a", 0.1398, 0.1383, 0.1421], ["V", "1a", 0.6429, 0.6419, 0.6413], ["V", "1a", 0.8555, 0.8595, 0.8584], ["P", "1a", 0.0395, 0.7512, 0.461], ["P", "1a", 0.2445, 0.5429, 0.9509], ["P", "1a", 0.4546, 0.035, 0.7543], ["P", "1a", 0.5444, 0.9532, 0.2474], ["P", "1a", 0.7533, 0.459, 0.037], ["P", "1a", 0.9463, 0.2458, 0.5417], ["O", "1a", 0.0086, 0.8038, 0.6182], ["O", "1a", 0.0551, 0.9103, 0.2654], ["O", "1a", 0.0869, 0.736, 0.9463], ["O", "1a", 0.1105, 0.3178, 0.4909], ["O", "1a", 0.1835, 0.3842, 0.9949], ["O", "1a", 0.2433, 0.589, 0.4359], ["O", "1a", 0.2562, 0.0525, 0.9105], ["O", "1a", 0.3149, 0.491, 0.115], ["O", "1a", 0.3877, 0.9981, 0.1803], ["O", "1a", 0.4072, 0.5624, 0.7601], ["O", "1a", 0.4331, 0.2359, 0.5904], ["O", "1a", 0.4912, 0.1156, 0.3171], ["O", "1a", 0.4988, 0.8866, 0.6819], ["O", "1a", 0.5572, 0.7625, 0.4111], ["O", "1a", 0.5897, 0.4332, 0.2373], ["O", "1a", 0.6104, 0.0062, 0.8149], ["O", "1a", 0.6812, 0.4989, 0.887], ["O", "1a", 0.7402, 0.9496, 0.0918], ["O", "1a", 0.7523, 0.4068, 0.5594], ["O", "1a", 0.8078, 0.6166, 0.0086], ["O", "1a", 0.8906, 0.6757, 0.4991], ["O", "1a", 0.9104, 0.2627, 0.0573], ["O", "1a", 0.9443, 0.0877, 0.7354], ["O", "1a", 0.9919, 0.1842, 0.3858]], "relaxed_in": "r²SCAN+U (U = 2.5 eV on Fe and 1 eV on V)", "starting_structure": "a calculated one from the Materials Project"}, "ground_state": {"method": "r²SCAN+U", "program": "dft", "energy_above_hull_meV_per_atom": 24, "magnetic_order": "ferrimagnetic", "kind_of_order_is_decided_in_this_method": false}, "notes_on_the_results": {"notes": ["By Löwdin's projections, Nb's d orbitals hold 2.92 electrons, and dxy + dx²−y² − (dxz + dyz)/2 − dz² is +0.01, with z along the axis of Vzz. These counts move charge from anions to cations, so they compare only between sites with like neighbours, and to about 0.03 electron. A positive imbalance makes Vzz more positive, but uneven p orbitals, which aren't counted, often outweigh it.", "Where the asymmetry is near 1, Vzz's sign and axis say little.", "The remaining notes are on the crystal's structure and ground state.", "The crystal's relaxation began in space group R3 with 36 atoms in the primitive cell, and didn't keep that symmetry.", "The magnetic order is undecided, since the lowest states are too close to rank with confidence.", "The electrons with a U may settle in several states, and this is the lowest that a search found in this cell."]}, "run_times": {"this_property": ["r²SCAN+U single point with electric field gradients (36 atoms, 144 k-points, spin-polarised): 5.7 min on 16 vCPUs (AMD EPYC).", "r²SCAN+U single point (36 atoms, 144 k-points, spin-polarised): 6.7 min on 16 vCPUs (AMD EPYC).", "Together these used 3.3 vCPU-hours."]}}